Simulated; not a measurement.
{"formula": "PuPt5", "space_group": "F-43m", "property": "Bader charges", "method": {"name": "r²SCAN, with Bader's analysis of the density", "program": "our DFT code", "known_error": "In our tests on over 100 crystals, our DFT code's and VASP's mean charges of an element differed by 0.01 e in the median, and by about 0.3 e at most, in perchlorates, where our DFT code's match a calculation with all the electrons."}, "notes": ["A Bader charge is not an oxidation state: in a salt it's usually smaller, and in an alloy it also counts how the atoms share the space.", "Our own script averages the atoms' charges, and gives any maximum of the density on a bond between two like atoms of a non-metal or metalloid to those atoms.", "Electrons between the atoms, as in an electride, count as an atom's unless the density has a maximum there.", "The values leave out spin–orbit coupling.", "The remaining notes are on the crystal's structure and ground state.", "A real form can lie above another if it is made at high pressure or temperature. DFT can also misrank two forms, as r²SCAN puts rutile above anatase, and hcp Co above bcc.", "A partly filled 5f shell has several states in r²SCAN, and a calculation can end in one that is up to 0.1 eV per atom above the lowest, with another gap and another ranking of the magnetic orders. In our tests, r²SCAN's volumes for metals with moments on plutonium ran from 6% too small to 10% too large.", "The ground state's moments on plutonium are the spins alone, without the orbital moments that spin–orbit coupling brings. The real moments on plutonium, and their order, may be quite different, and in many such metals they vanish.", "DFT can miss strong correlation in the 5f bands of plutonium, so the real states at the Fermi level may be quite different.", "r²SCAN can give a metal moments that are too large, or that the real one lacks, and can choose the wrong order."], "caution": "The crystal's structure or ground state is in some doubt; see the notes after the results.", "structure": {"cell": {"a": 7.49}, "sites": [["Pu", "4a", 0, 0, 0], ["Pt", "4c", 0.25, 0.25, 0.25], ["Pt", "16e", 0.6245, 0.6245, 0.6245]], "relaxed_in": "r²SCAN", "starting_structure": "a calculated one from the Materials Project"}, "values": {"mean_charges_e": {"Pu": 1.75, "Pt": -0.35}, "mean_basin_volumes_Å3": {"Pu": 17.6, "Pt": 17.5}}, "ground_state": {"method": "r²SCAN", "program": "our DFT code", "energy_above_hull_meV_per_atom": 88, "magnetic_order": "antiferromagnetic"}, "notes_on_the_results": {"notes": ["The remaining notes are on the crystal's structure and ground state.", "The crystal lies 88 meV per atom above another structure of this formula, in space group P6/mmm.", "In its magnetic order, a distortion strains the crystal by up to 0.3%, which is averaged out in the structure that is given."]}, "run_times": {"this_property": ["Our DFT code, r²SCAN single point with Bader charges (12 atoms, 400 k-points, spin-polarised): 53 s on 16 vCPUs (AMD EPYC)."]}}